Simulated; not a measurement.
{"formula": "In2S3", "space_group": "R-3c", "property": "point defect", "of": {"defect": "interstitial In"}, "method": {"name": "HSE06 supercell at one k-point, with the atoms held where r²SCAN left them after a search in PBEsol, and corrected for its size", "program": "VASP 6.6.1, with our DFT code for the band gap and the permittivities, and pydefect 0.10.1 for the correction", "known_error": "This sort of defect wasn't checked systematically, but donors' levels deeper than 0.1 eV were 0.3 eV from measured ones on average, and anion vacancies' 0.5 eV."}, "notes": ["Charges from +3 to +1 were calculated, in a supercell of 50 atoms whose images lie 9.6 Å apart. There, at one mean-value k-point, away from Γ, VASP relaxed seven defect structures with PBEsol, and then, with r²SCAN, the best at each charge that the defect held. A relaxation stops, often at its first step in the second functional, once it is predicted to gain under 4 meV more in the first or 8 meV in the second, and that gain is counted. One that runs out of steps may have up to 50 meV left. The size correction (after Kumagai and Oba) uses a static permittivity of 17 to 22 by axis.", "Only the nearest neighbours are listed, so longer bonds may be left out.", "A shallow level's depth isn't the hybrid's own, since the model takes its mass and permittivity from the study in r²SCAN.", "The remaining notes are on the crystal's structure and ground state.", "The measured crystal that matches it was made under high pressure, and may be only metastable at normal pressure.", "A real form can lie above another if it is made at high pressure or temperature. DFT can also misrank two forms, as r²SCAN puts rutile above anatase, and hcp Co above bcc."], "caution": "Some of these results are doubtful; see the notes after them.", "values": {"host_band_gap_eV": 1.39, "stable_charges": [3, 2, 1, 0], "further_charges_may_be_stable": true, "transition_levels": [{"charges": "+3/+2", "above_valence_band_eV": 1.35, "below_conduction_band_eV": 0.04, "kind": "shallow donor"}, {"charges": "+2/+1", "above_valence_band_eV": 1.37, "below_conduction_band_eV": 0.02, "kind": "shallow donor"}, {"charges": "+1/0", "above_valence_band_eV": 1.39, "below_conduction_band_eV": 0.0, "kind": "shallow donor"}]}, "structure": {"cell": {"a": 6.6, "c": 17.729}, "sites": [["In", "12c", 0, 0, 0.1456], ["S", "18e", 0.2996, 0, 0.25]], "relaxed_in": "r²SCAN", "starting_structure": "a measured one from the Crystallography Open Database"}, "ground_state": {"method": "r²SCAN", "program": "our DFT code", "energy_above_hull_meV_per_atom": 21, "magnetic_order": "none"}, "notes_on_the_results": {"notes": ["VASP then ran HSE06 on two of the defect's structures and on the perfect cell, with the atoms held. Those are the states that were stable in r²SCAN or might become so, and the hybrid hasn't tested any other charge. The valence-band top is the perfect cell's highest level, moved by r²SCAN's step from its k-point to the true top, and the gap of 1.4 eV is HSE06's by our DFT code.", "As the Fermi level rises through the gap, the defect's charge goes from +3 to +2, then +1, then 0. (+3/+2) is shallow: no deeper state of its electron was found, and a hydrogen-like model with a calculated band mass of 0.12 free-electron masses binds it by roughly 0.041 eV. (+2/+1) is shallow: no deeper state of its electron was found, and a hydrogen-like model with a calculated band mass of 0.12 free-electron masses binds it by roughly 0.018 eV. (+1/0) is shallow: no supercell had that charge, and a hydrogen-like model with a calculated band mass of 0.12 free-electron masses binds it by under 0.01 eV. No negative state was found to be stable in the gap.", "Counting from the valence-band top, the study from r²SCAN's energies, in the same gap, has (+3/+2) shallow, about 0.041 eV from the conduction-band bottom by a hydrogen-like model; (+2/+1) shallow, about 0.018 eV from the conduction-band bottom by a hydrogen-like model; (+1/0) shallow, under 0.01 eV from the conduction-band bottom by a hydrogen-like model.", "At a charge of +3, it has 6 S at 2.64 Å and 2 In at 3.09 Å.", "No run was made at a charge of 0, so a deeper state there isn't ruled out. No run was made at a negative charge, since the search stops where PBEsol shows no level of the defect's own for more electrons, so such a state isn't ruled out.", "The remaining notes are on the crystal's structure and ground state.", "The crystal lies 21 meV per atom above another structure of this formula, a measured one (COD 4000813) in space group I4_1/amd.", "At its size, the gap in r²SCAN is typically 20 to 40% too narrow, by our tests, and can be under half the real one."]}, "run_times": {"this_property": ["Our DFT code, r²SCAN single point (10 atoms, 50 k-points): 3 s on 4 vCPUs (AMD EPYC 9R45).", "Our DFT code, HSE06 single point with band energies (10 atoms, 4×4×4 k-mesh, bands at 2 k-points): 26 s on 16 vCPUs (AMD EPYC).", "Our DFT code, r²SCAN single point with band energies (10 atoms, 108 k-points, bands at 4 k-points): 4 s on 4 vCPUs (AMD EPYC 9R45).", "Our DFT code, r²SCAN DFPT Γ-point phonons, permittivity and Born charges with their ground state (10 atoms, 100 k-points, 8×8×8 k-mesh for the density and further k-points of its own for the field's response): 2.5 min on 4 vCPUs (Intel Xeon 6975P-C).", "pydefect, finite-size charge corrections, 12 runs: 1 to 2 s each on 4 vCPUs (AMD EPYC), summing to 21 s.", "Its runs, timed or not, include those on the perfect crystal, and the semilocal search for the defect's structures."]}}